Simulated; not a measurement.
{"formula": "SrAu2Si2", "space_group": "P4/nmm", "property": "relaxed structure and formation energy", "method": {"name": "r²SCAN", "program": "our DFT code", "known_error": "On alloys and other crystals with few anions or none in our tests, it missed measured formation enthalpies by 0.05 eV per atom and volumes by 1.5% on average. Its competing phases and elements may have used any of our builds. Put on one zero, their energies agreed within 0.13 meV per atom in nine of ten, but about one magnetic run in fifty ended in another state."}, "notes": ["A learned potential took the relaxation's first steps, and DFT finished it. No distortion of lower symmetry was looked for, except any that an order of spins or orbitals brings, so the crystal may be unstable against one.", "The values with spin–orbit coupling rest on a further run, with no atom moved. All the others leave it out. In our tests on six compounds, our DFT code and VASP differed by 0.01 eV per atom on average in the coupling's effect on the formation energy.", "The hull is built from a list of measured and predicted phases of these elements, in the same method. Most of those were relaxed by a learned potential and then loosely by DFT, which in a few left the potential's cell as it was.", "In our tests the cohesive energies of 22 transition metals missed by 0.4 eV per atom on average, and a compound carries its elements' errors in proportion.", "The states at the Fermi level are averaged over about 0.1 eV.", "A label such as Au1 counts that element's sites, in the structure's order.", "The formation energy is relative to fcc Sr (ferromagnetic in r²SCAN, unlike the real metal; the moments lower that metal by about 8 meV per Sr atom), fcc Au and diamond Si."], "values": {"formation_energy_eV_per_atom": -0.494, "energy_above_hull_meV_per_atom": 36, "cohesive_energy_eV_per_atom": 4.09, "band_gap_eV": 0.0, "states_at_fermi_level_per_eV_per_atom": 0.37, "unenhanced_sommerfeld_coefficient_mJ_per_K2_per_mol_of_atoms": 0.87, "density_g_per_cm3": 8.95, "volume_Å3_per_atom": 19.94, "magnetic_order": "none", "formation_energy_with_spin_orbit_eV_per_atom": -0.525, "band_gap_with_spin_orbit_eV": 0.0, "states_at_fermi_level_with_spin_orbit_per_eV_per_atom": 0.38, "dimensions_of_bonding": 3, "is_polar": false, "nearest_neighbours_Å": {"Au–Si": 2.51, "Sr–Si": 3.34}, "neighbours": {"Sr": "8 Si (4 at 3.34 and 4 at 3.39 Å) and 8 Au (4 at 3.36 and 4 at 3.39 Å) [1 more Si at 3.95 Å]", "Au1": "4 Si at 2.58 Å, 4 Au at 3.11 Å and 4 Sr at 3.39 Å", "Au2": "5 Si (1 at 2.51 and 4 at 2.55 Å) and 4 Sr at 3.36 Å", "Si1": "4 Au at 2.55 Å, 4 Si at 3.11 Å and 4 Sr at 3.39 Å", "Si2": "5 Au (1 at 2.51 and 4 at 2.58 Å) and 4 Sr at 3.34 Å [1 more Sr at 3.95 Å]"}, "lowest_mixture_of_other_formulas": [{"formula": "SrAu3Si", "space_group": "P4/nmm", "share_of_atoms": 0.6, "formation_energy_eV_per_atom": -0.606, "structure_is_by_analogy": true}, {"formula": "Sr2AuSi3", "space_group": "Fmmm", "share_of_atoms": 0.24, "formation_energy_eV_per_atom": -0.692, "structure_is_from": "OQMD"}, {"formula": "Si", "share_of_atoms": 0.16}], "energy_above_that_mixture_meV_per_atom": 36}, "measured": ["Measured on SrSi2Au2 (I4/mmm): volume 19.36 Å³/atom (diffraction)."], "structure": {"origin_choice": 2, "cell": {"a": 4.394, "c": 10.329}, "sites": [["Sr", "2c", 0.25, 0.25, 0.2506], ["Au", "2a", 0.75, 0.25, 0], ["Au", "2c", 0.25, 0.25, 0.6254], ["Si", "2b", 0.75, 0.25, 0.5], ["Si", "2c", 0.25, 0.25, 0.8684]], "relaxed_in": "r²SCAN", "before_relaxation": {"source": "a calculated one from the Alexandria database", "space_group": "P4/nmm", "origin_choice": 2, "cell": {"a": 4.434, "c": 10.409}, "sites": [["Sr", "2c", 0.25, 0.25, 0.2496], ["Au", "2a", 0.75, 0.25, 0], ["Au", "2c", 0.25, 0.25, 0.6259], ["Si", "2b", 0.75, 0.25, 0.5], ["Si", "2c", 0.25, 0.25, 0.868]]}}, "notes_on_the_results": {"notes": ["Another structure of this formula, a measured one (COD 7209413) in space group I4/mmm, lies 29 meV per atom below the crystal. That structure has a formation energy of −0.522 eV per atom and 19.8 Å³ per atom, and is listed with 5 atoms in its primitive cell. On its own mesh of k-points, that structure's gap is zero in r²SCAN.", "The relaxed crystal is itself among the listed phases, one built by analogy with a form of SrAu₂Sn₂.", "No lower state came from starting with parallel spins."]}, "run_times": {"relaxation_and_ground_state": ["The learned potential PET-MAD, first guess at the structure, which DFT may not use (10 atoms): 13 s on 4 vCPUs (AMD EPYC).", "Our DFT code, r²SCAN single point, 5 runs (10 atoms): from 12 s (192 k-points, light settings) to 26 s (432 k-points) on 4 vCPUs (Intel Xeon), summing to 91 s.", "Our DFT code, r²SCAN relaxation (10 atoms, 196 k-points, 5 steps): 9 s on 16 vCPUs (Intel Xeon).", "Our DFT code, r²SCAN single point with band energies (10 atoms, 256 k-points, bands at 115 k-points): 18 s on 16 vCPUs (Intel Xeon).", "Our DFT code, r²SCAN single point with density of states (10 atoms, 147 k-points, 1,176-point k-mesh for the density of states): 5 s on 16 vCPUs (AMD EPYC).", "Our DFT code, r²SCAN+SOC single point with density of states (10 atoms, 147 k-points, 1,176-point k-mesh for the density of states): 35 s on 16 vCPUs (Intel Xeon).", "Together these used 25 vCPU-minutes."]}}